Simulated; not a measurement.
{"formula": "YCoGa2", "space_group": "Cmmm", "property": "magnetic ground state among collinear orders", "method": {"name": "r²SCAN", "program": "dft", "known_error": "On metals of V to Ni other than oxides and halides in our tests, it told rightly whether a magnet has a net moment or is an antiferromagnet in 82 of 96, made strong magnets' net moments 14% too large on average, and gave moments to 13 of 22 that have no magnetic order. Its competing phases and elements may have used any of our builds. Put on one zero, their energies agreed within 0.13 meV per atom in nine of ten, but about one magnetic run in fifty ended in another state."}, "notes": ["The moments are spins alone, and a site's is that within a sphere whose radius is about 0.4 of its atom's shortest bond.", "r²SCAN puts the magnetic metals Cr, Fe and Co too low in energy beside many of their compounds, so one that has been made can seem unstable, most of all where that element is among its competing phases.", "Plain r²SCAN's moments in the antiferromagnetic metals that we tested were about right where the measured ones are large, but 1 to 2 μB too high where those are about 2 μB or less. Plain r²SCAN also gives moments, small or large, to many metals that have no magnetic order."], "caution": "Some of these results are doubtful; see the notes after them.", "values": {"magnetic_order": "antiferromagnetic", "kind_of_order_is_decided_in_this_method": true, "net_moment_μB_per_formula_unit": 0.0, "site_moments_μB": {"Co": [1.21, -1.21]}, "list_of_orders": [{"order": "the ground state's order (spins opposed in all of the Co–Co pairs at 2.58 Å, all at 4.00 Å, all at 4.03 Å and half at 6.51 Å)", "energy_meV_per_magnetic_atom": -61}, {"order": "spins opposed in all of the Co–Co pairs at 2.58 Å, all at 4.00 Å, none at 4.03 Å and all at 6.51 Å (0.9 μB on Co)", "energy_meV_per_magnetic_atom": -23}, {"order": "spins opposed in all of the Co–Co pairs at 2.58 Å, none at 4.00 Å, all at 4.03 Å and half at 6.51 Å (0.9 μB on Co)", "energy_meV_per_magnetic_atom": -17.8}, {"order": "spins opposed in all of the Co–Co pairs at 2.58 Å, all at 4.00 Å, none at 4.03 Å and none at 6.51 Å (0.7 μB on Co)", "energy_meV_per_magnetic_atom": -7.1}, {"order": "no moments", "energy_meV_per_magnetic_atom": 0}]}, "structure": {"cell": {"a": 4.06, "b": 17.631, "c": 4.006}, "sites": [["Y", "4i", 0, 0.3549, 0], ["Co", "4j", 0, 0.0736, 0.5], ["Ga", "2a", 0, 0, 0], ["Ga", "2c", 0.5, 0, 0.5], ["Ga", "4j", 0, 0.2087, 0.5]], "relaxed_in": "r²SCAN", "starting_structure": "a calculated one, made by putting other elements into a structure from the Materials Project or the Crystallography Open Database and relaxing it with the learned potential PET-OMat"}, "ground_state": {"method": "r²SCAN", "program": "dft", "energy_above_hull_meV_per_atom": 35}, "notes_on_the_results": {"notes": ["By their coarse meshes of k-points, the list's energies can be several meV off.", "Spins are opposed in all of the Co–Co pairs at 2.60 Å.", "This is the lowest state found from 14 collinear starts. The list's distances and energies, per Co, are from rougher runs with fewer k-points, on the structure relaxed from parallel spins. With the two compared states relaxed and with the full k-points, this state lies 65 meV per Co below the state without moments."]}}